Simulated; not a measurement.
{"formula": "CsDyCdTe3", "space_group": "Cmcm", "property": "surface energy and band edges", "of": {"face": "(0 1 0)", "termination": "half a plane of Cs, with 2 Te at 2.10 Å beneath it as cut"}, "method": {"name": "r²SCAN+rVV10 on a slab, with HSE06 for the band edges that are marked so", "program": "our DFT code", "known_error": "In our tests on ten faces, ionisation energies were on average 0.4 eV off in HSE06 and 0.8 in r²SCAN, and up to 1.1 and 1.7 too low (MgO), and seven faces' affinities 0.3 and 0.4 eV off on average, and up to 0.9 and 1.2; the surface energy is untested."}, "notes": ["The cut leaves half of one plane on each side, and a face that ends in a whole plane can have very different values.", "The cut breaks 15.2 Cs–Te (3.81 to 4.04 Å) bonds per nm², for the two new faces together.", "The band edges leave out the 4f levels of Dy, which may really lie in the gap and set the ionisation energy or the affinity.", "The slab is bare and stoichiometric. A learned potential (PET-OMat) chose its cut and starting positions, from which r²SCAN+rVV10 relaxed it, with its middle held. A reconstruction may have been missed.", "The remaining notes are on the crystal's structure and ground state.", "Dy is calculated as trivalent, with its 4f electrons held in the core, so their moment and levels are left out. Its PAW file is pslibrary's, regenerated with an added f projector that was set by agreement with VASP.", "The gap in r²SCAN+rVV10 is typically 20 to 30% too narrow, by our tests.", "With spin–orbit coupling a gap in r²SCAN+rVV10 is usually too narrow, so it needn't be nearer the real one than the gap without.", "The ground state's values with spin–orbit coupling are our DFT code's without it, plus the changes that VASP finds in r²SCAN, since our DFT code can't add it with our PAW files that hold 4f electrons in the core."], "caution": "The crystal's structure or ground state is in some doubt; see the notes after the results.", "structure": {"cell": {"a": 4.488, "b": 16.724, "c": 11.759}, "sites": [["Cs", "4c", 0, 0.2514, 0.25], ["Dy", "4a", 0, 0, 0], ["Cd", "4c", 0, 0.5412, 0.25], ["Te", "4c", 0, 0.9358, 0.25], ["Te", "8f", 0, 0.3753, 0.545]], "relaxed_in": "r²SCAN+rVV10", "starting_structure": "a calculated one from the Materials Project", "slab": {"atoms": 72, "thickness_A": 25.1, "surface_cell": {"a": 8.98, "b": 11.76, "gamma": 90.0}}}, "values": {"surface_energy_J_per_m2": 0.29, "ionisation_energy_eV": 2.84, "electron_affinity_eV": 1.02, "ionisation_energy_hse06_eV": 3.04, "electron_affinity_hse06_eV": 0.86, "gap_at_face_eV": 1.82, "tensile_surface_stress_averaged_over_directions_N_per_m": 0.0, "outer_atoms_move_out_from_slab_middle_A": {"Cs": -0.34}}, "ground_state": {"method": "r²SCAN+rVV10", "program": "our DFT code", "energy_above_hull_meV_per_atom": 0, "magnetic_order_without_4f_moments": "none"}, "notes_on_the_results": {"notes": ["The values leave out spin–orbit coupling, which takes the crystal's gap from 1.82 to 1.57 eV, and can move both band edges.", "The remaining notes are on the crystal's structure and ground state.", "The ground state's band edges weren't searched for again with spin–orbit coupling, so its gap with that may be too wide."]}, "run_times": {"this_property": ["The learned potential PET-OMat, first guess at the structure, which DFT may not use (12 atoms): 10 s on 4 vCPUs (AMD EPYC).", "The learned potential PET-OMat, screening and relaxations of candidate slabs, 3 runs (at most 128 atoms): from 73 s (1 face) to 5.2 min (14 faces) on 16 vCPUs (AMD EPYC), summing to 8.2 min.", "Our DFT code, r²SCAN+rVV10 relaxation in a fixed cell, 6 runs (4 k-points, cell with vacuum): from 37 s (36 atoms, 5 steps) to 2.5 min (72 atoms, 5 steps) on 16 vCPUs (AMD EPYC), summing to 7.6 min.", "Our DFT code, r²SCAN+rVV10 single point, 4 runs: from 11 s (12 atoms, 25 k-points) to 1.7 min (48 atoms, 6 k-points, cell with vacuum) on 4 vCPUs, summing to 2.6 min.", "Our DFT code, r²SCAN+rVV10 single point, 12 runs: from 13 s (24 atoms, 24 k-points) to 4.3 min (36 atoms, 52 k-points, cell with vacuum) on 16 vCPUs, summing to 12 min.", "Our DFT code, r²SCAN+rVV10 single point with band energies, 3 runs (cell with vacuum): from 1.7 min (60 atoms, 5 k-points, bands at 15 k-points) to 3.7 min (72 atoms, 6 k-points, bands at 17 k-points) on 16 vCPUs (AMD EPYC), summing to 7.4 min.", "Our DFT code, r²SCAN+rVV10 single point with band energies, 2 runs (12 atoms, bands at 1 k-point): 14 s (20 k-points) and 15 s (24 k-points) on 4 vCPUs (Intel Xeon).", "Our DFT code, HSE06 single point with band energies (12 atoms, 24 k-points, bands at 1 k-point): 3.1 min on 16 vCPUs (AMD EPYC).", "Our DFT code, HSE06 single point, 3 runs (cell with vacuum): from 11 min (36 atoms, 3 k-points) to 3.2 h (48 atoms, 4 k-points) on 32 vCPUs, summing to 4.6 h.", "Together these used 158 vCPU-hours.", "These runs were for 4 cuts of its faces together."]}}